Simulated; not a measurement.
{"formula": "LiTcF5", "space_group": "C2/c", "property": "relaxed structure and formation energy", "method": {"name": "r²SCAN", "program": "dft", "known_error": "On oxides and halides in our tests, it missed measured formation enthalpies by 0.07 eV per atom and volumes by 1% on average. Its competing phases and elements may have used any of our builds. Put on one zero, their energies agreed within 0.13 meV per atom in nine of ten, but about one magnetic run in fifty ended in another state."}, "notes": ["The hull is built from a list of measured and predicted phases of these elements, in the same method. Most of those were relaxed by a learned potential and then loosely by DFT, which in a few left the potential's cell as it was.", "In our tests the cohesive energies of 22 transition metals missed by 0.4 eV per atom on average, and a compound carries its elements' errors in proportion.", "The density takes Tc's mass number as 98.", "A label such as F1 counts that element's sites, in the structure's order.", "The formation energy is relative to bcc Li, hcp Tc and F₂ molecules.", "Technetium has no stable isotope, so this crystal is radioactive.", "r²SCAN can choose the wrong magnetic order, or give one to a crystal that really has none."], "caution": "Some of these results are doubtful; see the notes after them.", "values": {"formation_energy_eV_per_atom": -2.655, "energy_above_hull_meV_per_atom": 19, "cohesive_energy_eV_per_atom": 4.4, "band_gap_eV": 2.03, "gap_is_direct": false, "least_direct_gap_eV": 2.08, "density_g_per_cm3": 3.48, "volume_Å3_per_atom": 13.64, "magnetic_order": "antiferromagnetic", "kind_of_order_is_decided_in_this_method": true, "net_moment_μB_per_formula_unit": 0.0, "dimensions_of_bonding": 3, "is_polar": false, "nearest_neighbours_Å": {"Li–F": 1.85, "Tc–F": 1.92}, "neighbours": {"Li": "4 F (2 at 1.85 and 2 at 1.87 Å) [LiF₄ tetrahedron, angles 101 to 128°]", "Tc": "6 F (4 at 1.92 and 2 at 1.99 Å) [TcF₆ octahedron]", "F1": "2 Tc at 1.99 Å (148° apart)", "F2": "1 Li at 1.87 Å and 1 Tc at 1.92 Å", "F3": "1 Li at 1.85 Å and 1 Tc at 1.92 Å"}, "shortest_distances_of_other_pairs_Å": {"Li–Tc": 3.57, "Tc–Tc": 3.83, "Li–Li": 3.95}, "lowest_mixture_of_other_formulas": [{"formula": "Li2TcF6", "space_group": "P4_2/mnm", "share_of_atoms": 0.643, "formation_energy_eV_per_atom": -2.84, "structure_is_by_analogy": true}, {"formula": "TcF4", "space_group": "Fdd2", "share_of_atoms": 0.357, "formation_energy_eV_per_atom": -2.376, "structure_is_from": "our own calculations"}], "energy_above_that_mixture_meV_per_atom": 19}, "structure": {"cell": {"a": 8.094, "b": 7.029, "c": 7.651, "beta": 118.65}, "sites": [["Li", "4e", 0, 0.4291, 0.25], ["Tc", "4a", 0, 0, 0], ["F", "4e", 0, 0.9214, 0.25], ["F", "8f", 0.0394, 0.2604, 0.4555], ["F", "8f", 0.2338, 0.4559, 0.8533]], "relaxed_in": "r²SCAN", "before_relaxation": {"source": "a calculated one from the Alexandria database", "space_group": "C2/c", "cell": {"a": 8.224, "b": 7.418, "c": 7.752, "beta": 119.01}, "sites": [["Li", "4e", 0, 0.4163, 0.25], ["Tc", "4a", 0, 0, 0], ["F", "4e", 0, 0.9194, 0.25], ["F", "8f", 0.0332, 0.2506, 0.4522], ["F", "8f", 0.2322, 0.4659, 0.8525]]}}, "notes_on_the_results": {"notes": ["DFT reaches this structure both by itself and after a learned potential has taken the relaxation's first steps. No distortion of lower symmetry was looked for, except any that an order of spins or orbitals brings, so the crystal may be unstable against one.", "Through its 4 F, Li shares corners with 4 Tc. Through its 6 F, Tc shares corners with 4 Li and 2 Tc (Tc–F–Tc 148°).", "Another structure of this formula, one built by analogy with a form of LiMnF₅, in space group P-1, lies 4 meV per atom above the crystal, which counts as a tie, and its volume is about 13% larger.", "The band gap is indirect, from the zone-boundary point k = (0.5, 0.5, −0.5) to Γ. The least direct gap lies at the zone-boundary point k = (1, 0, 0). Here k is in the reciprocal axes of the conventional cell.", "Without a U, the gap in r²SCAN of a compound with moments on an open d shell can be several times too narrow."]}, "run_times": {"relaxation_and_ground_state": ["The learned potential PET-MAD, first guess at the structure, which DFT may not use (14 atoms): 11 s on 4 vCPUs (Intel Xeon).", "r²SCAN single point, 8 runs (14 atoms): from 9 s (63 k-points, light settings) to 16 s (60 k-points, spin-polarised) on 4 vCPUs (Intel Xeon), summing to 1.8 min.", "r²SCAN single point, 9 runs (spin-polarised): from 7 s (14 atoms, 63 k-points, light settings) to 15 s (28 atoms, 36 k-points, light settings) on 16 vCPUs, summing to 79 s.", "r²SCAN relaxation, 4 runs (14 atoms, spin-polarised): from 4 s (32 k-points, 5 steps) to 39 s (60 k-points, 9 steps) on 16 vCPUs, summing to 70 s.", "r²SCAN single point with band energies, 3 runs (14 atoms, 243 k-points, spin-polarised): from 17 s (bands at 186 k-points) to 59 s (bands at 103 k-points) on 16 vCPUs, summing to 1.8 min.", "Together these used 75 vCPU-minutes."]}}